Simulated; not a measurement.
{"formula": "PdCuGa5", "space_group": "C2/c", "property": "electric field gradients and quadrupole couplings", "method": {"name": "r²SCAN", "program": "our DFT code", "known_error": "In our tests on 74 crystals, 83 quadrupole couplings of various elements lay typically 10% from the measured ones, and within 25% four times in five, though small ones can be far off."}, "notes": ["The gradients are for atoms at rest. Vzz is the tensor's principal value of largest size. A coupling is the size of eQVzz/h, for the isotope's tabulated quadrupole moment Q (Stone, IAEA, INDC(NDS)-0833, 2021). A site's number counts its element's sites in the structure's order.", "The gradient at Pd is what is left of large parts that cancel. In our repeats of gradients over 0.3 × 10²¹ V/m² that passed our other checks, our DFT code's and VASP's sizes differed by over a quarter at 3 of 36 sites of Pd and 12 of 55 of Pt."], "caution": "Some of these results are doubtful; see the notes after them.", "values": {"sites": {"Pd": {"Vzz_1e21_V_per_m2": -2.49, "asymmetry": 0.29, "isotope": "105Pd", "quadrupole_coupling_size_MHz": 39.8, "highest_NQR_line_MHz": 11.7}, "Cu": {"Vzz_1e21_V_per_m2": 1.88, "asymmetry": 0.4, "Vzz_axis": "at 76° to its shortest bond (to Ga)", "isotope": "63Cu", "quadrupole_coupling_size_MHz": 10.0, "highest_NQR_line_MHz": 5.13}, "Ga1": {"Vzz_1e21_V_per_m2": 5.65, "asymmetry": 0.42, "isotope": "69Ga", "quadrupole_coupling_size_MHz": 23.4, "highest_NQR_line_MHz": 12.0}, "Ga2": {"Vzz_1e21_V_per_m2": -8.01, "asymmetry": 0.88, "isotope": "69Ga", "quadrupole_coupling_size_MHz": 33.1, "highest_NQR_line_MHz": 18.6}, "Ga3": {"Vzz_1e21_V_per_m2": -9.78, "asymmetry": 0.86, "isotope": "69Ga", "quadrupole_coupling_size_MHz": 40.5, "highest_NQR_line_MHz": 22.6}}}, "structure": {"cell": {"a": 6.795, "b": 6.847, "c": 9.93, "beta": 91.25}, "sites": [["Pd", "4a", 0, 0, 0], ["Cu", "4e", 0, 0.4838, 0.25], ["Ga", "4e", 0, 0.1152, 0.25], ["Ga", "8f", 0.1356, 0.3804, 0.0348], ["Ga", "8f", 0.178, 0.2321, 0.653]], "relaxed_in": "r²SCAN", "starting_structure": "a calculated one from the Alexandria database"}, "ground_state": {"method": "r²SCAN", "program": "our DFT code", "energy_above_hull_meV_per_atom": 122, "magnetic_order": "none"}, "notes_on_the_results": {"notes": ["At Cu, a coarser mesh of k-points changes the gradient by 5%.", "By Löwdin's projections, Cu's d orbitals hold 9.70 electrons, and dxy + dx²−y² − (dxz + dyz)/2 − dz² is −0.08, with z along the axis of Vzz. These counts move charge from anions to cations, so they compare only between sites with like neighbours, and to about 0.03 electron. A positive imbalance makes Vzz more positive, but uneven p orbitals, which aren't counted, often outweigh it.", "At Pd, Ga1, Ga2 and Ga3, a coarser mesh of k-points may change the gradient by up to a quarter, or by 0.04 × 10²¹ V/m² where it is small.", "Where the asymmetry is near 1, Vzz's sign and axis say little."]}, "run_times": {"this_property": ["Our DFT code, r²SCAN single point with electric field gradients, 2 runs (14 atoms): 24 s (384 k-points) and 58 s (800 k-points) on 16 vCPUs (Intel Xeon).", "Our DFT code, r²SCAN single point (14 atoms, 384 k-points): 13 s on 16 vCPUs (AMD EPYC).", "Together these used 25 vCPU-minutes."]}}